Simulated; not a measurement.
{"formula": "ScNiGa", "space_group": "Pnma", "property": "plasma frequency and Fermi velocity", "method": {"name": "r²SCAN", "program": "The DFT code and BoltzTraP2 26.3.1", "known_error": "In our tests on 28 metals, its plasma frequencies missed the measured ones by 13% in the median and were mostly too high, most of all in the magnets Fe and FeSn, at 1.7 and 2.6 times the measured."}, "notes": ["BoltzTraP2 interpolated the bands from 1260 irreducible k-points. The sums over the Fermi surface are at 300 K, without spin–orbit coupling. The plasma frequency is Drude's, unscreened. All electrons are taken to have one mean free path λ, which isn't calculated. Correlations that make electrons heavier are left out."], "caution": "The crystal's structure or ground state is in some doubt; see the notes after the results.", "values": {"plasma_frequency_eV": 4.13, "rms_fermi_velocity_1e5_m_per_s": 4.18, "resistivity_times_mean_free_path_1e-16_ohm_m2": 12.7, "lowest_plasma_frequency_eV": 2.97, "highest_plasma_frequency_eV": 4.87, "resistivity_times_mean_free_path_along_best_axis_1e-16_ohm_m2": 9.57, "resistivity_times_mean_free_path_along_worst_axis_1e-16_ohm_m2": 24.3}, "structure": {"cell": {"a": 6.308, "b": 4.135, "c": 7.144}, "sites": [["Sc", "4c", 0.0147, 0.25, 0.199], ["Ni", "4c", 0.2769, 0.25, 0.9027], ["Ga", "4c", 0.1794, 0.25, 0.5754]], "relaxed_in": "r²SCAN", "starting_structure": "a calculated one from the Open Quantum Materials Database"}, "ground_state": {"method": "r²SCAN", "program": "dft", "energy_above_hull_meV_per_atom": 0, "magnetic_order": "none"}, "notes_on_the_results": {"notes": ["The plasma frequency is 4.87 eV along a, 4.32 along b and 2.97 along c, with a root mean square of 4.13.", "The resistivity times λ is 9.57 × 10⁻¹⁶ Ω m² along a, 11.0 along b and 24.3 along c, with a harmonic mean of 12.7.", "The remaining notes are on the crystal's structure and ground state.", "Learned potentials relaxed some other structures of this formula and put them higher, and DFT didn't calculate them, so one may still be lower."]}, "run_times": {"this_property": ["r²SCAN single point with band energies, 8 runs (12 atoms, 224 k-points): from 18 s (bands at 81 k-points) to 51 s (bands at 630 k-points) on 16 vCPUs, summing to 4.5 min.", "BoltzTraP2, band interpolation and Boltzmann transport, 4 runs (12 atoms): from 3 s (9 bands, 81 irreducible k-points) to 10 s (10 bands, 1,260 irreducible k-points) on 4 vCPUs (AMD EPYC), summing to 21 s.", "Together these used 73 vCPU-minutes."]}}